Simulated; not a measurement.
{"formula": "Sc2PtZn", "space_group": "P4/mmm", "property": "Bader charges", "method": {"name": "r²SCAN, with Bader's analysis of the density", "program": "our DFT code", "known_error": "In our tests on over 100 crystals, our DFT code's and VASP's mean charges of an element differed by 0.01 e in the median, and by about 0.3 e at most, in perchlorates, where our DFT code's match a calculation with all the electrons."}, "notes": ["A Bader charge is not an oxidation state: in a salt it's usually smaller, and in an alloy it also counts how the atoms share the space.", "Our own script averages the atoms' charges, and gives any maximum of the density on a bond between two like atoms of a non-metal or metalloid to those atoms.", "Electrons between the atoms, as in an electride, count as an atom's unless the density has a maximum there.", "The values leave out spin–orbit coupling."], "values": {"mean_charges_e": {"Sc": 1.57, "Pt": -1.94, "Zn": -1.21}, "mean_basin_volumes_Å3": {"Sc": 11.1, "Pt": 27.1, "Zn": 22.9}}, "structure": {"cell": {"a": 3.32, "c": 6.545}, "sites": [["Sc", "2g", 0, 0, 0.2435], ["Pt", "1c", 0.5, 0.5, 0], ["Zn", "1d", 0.5, 0.5, 0.5]], "relaxed_in": "r²SCAN", "starting_structure": "a calculated one from the Open Quantum Materials Database"}, "ground_state": {"method": "r²SCAN", "program": "our DFT code", "energy_above_hull_meV_per_atom": 8, "magnetic_order": "none"}, "notes_on_the_results": {"notes": ["The remaining notes are on the crystal's structure and ground state.", "The crystal lies 8 meV per atom above another structure of this formula, one from the Materials Project in space group Fm-3m."]}, "run_times": {"this_property": ["Our DFT code, r²SCAN single point with Bader charges (4 atoms, 2,744 k-points): 28 s on 4 vCPUs (Intel Xeon)."]}}